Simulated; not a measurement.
{"formula": "PrScO3", "space_group": "Pnma", "property": "an insulator's band gap by Slater's half-occupation idea, a semilocal stand-in for GW", "method": {"name": "the DFT-1/2 method, starting from the crystal as relaxed in r²SCAN", "program": "VASP 6.6.1; Quantum ESPRESSO 7.5 for the free atoms' tabulated potentials", "run_in": "PBEsol-1/2", "in_general": "Ferreira, Marques and Teles's method (2008) adds to PBEsol the change in an atom's potential on losing half an electron, cut off to give the widest gap. It is self-consistent, without spin–orbit coupling. Against Tran and Blaha's measured gaps (2017), ours average 0.3 eV too wide for 32 semiconductors (at worst 1.0), and too narrow for five wide-gap oxides (0.5), seven wide-gap halides (1.0), and copper(I) oxide and halides (0.9). Quantum ESPRESSO's atomic code gives that change in the potential, and VASP the levels. Our own scripts trim the change, add it to the PAW data, choose the shells and radii, and find the band edges.", "caveats": ["Its base functional and its rule for d shells were kept here partly because the alternatives overshot measured gaps further, and this crystal may have been among those compared.", "Our PAW files hold the 4f electrons of Pr in the core, as those of a trivalent ion, so its 4f moments and levels are left out unless a method treats that shell by name."]}, "values": {"band_gap_in_PBEsol-1/2_in_eV": 6.48, "excess_of_the_least_direct_gap_over_the_band_gap_in_PBEsol-1/2_in_eV": 0.02}, "structure": {"cell": {"a": 5.812, "b": 8.054, "c": 5.618}, "sites": [["Pr", "4c", 0.0536, 0.25, 0.4855], ["Sc", "4a", 0, 0, 0], ["O", "4c", 0.4638, 0.25, 0.603], ["O", "8d", 0.2023, 0.5548, 0.7017]], "relaxed_in": "r²SCAN", "starting_structure": "a measured one from the Crystallography Open Database"}, "notes_on_the_results": {"notes": ["Band gap in PBEsol-1/2, by VASP, on the structure that r²SCAN gave: 6.48 eV, indirect, from a point near k = (0.11, 0.01, 0.25) to Γ. The least direct gap is 6.51 eV, at Γ. Here k is in the reciprocal axes of the conventional cell.", "In plain PBEsol, the valence top's projection on the atoms' orbitals is 95% O p. Half an electron was taken from O 2p.", "The radius was scanned on a coarser k-mesh, where plain PBEsol gives a gap of 4.28 eV. With O 2p's potential cut off at 1.24, 1.45 and 1.70 Å, the gap is 6.14, 6.48 and 6.36 eV, so 1.50 Å was taken, at the peak of a curve through those.", "With the correction, the projection is 96% O p at the valence top, and 77% Sc d and 15% Pr d at the conduction bottom.", "Band gap in r²SCAN itself, by our DFT code in the ground state: 4.88 eV, direct, at Γ."]}, "run_times": {"this_calculation": ["VASP, PBEsol-1/2 ground state and band-edge search, with the coarser runs that choose the correction (20 atoms, 36 k-points): 11 min on 16 vCPUs (AMD EPYC)."]}}